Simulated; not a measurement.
{"formula": "As2Se3", "space_group": "C2/m", "property": "a dopant's or impurity's charge states, levels and formation energy", "of": {"defect": "Sc on As's site", "site": ["As", "4i", 0.2954, 0, 0.8623]}, "series": ["Guests on As's site in As2Se3 (C2/m)", "Sc on As's site in different crystals"], "results": {"r²SCAN+rVV10": {"method": {"name": "r²SCAN+rVV10 supercell at one k-point, searched from several starting structures in PBEsol, corrected for its size, and set against HSE06's band edges, with the energies of the states that are stable or nearly so from a larger supercell of 100 atoms at four k-points", "program": "VASP 6.6.1 for the supercells and the alignment of the band edges, and our DFT code for the host's permittivities, gap in HSE06 and competing phases, with our own scripts for the search, the relaxations and the size correction", "known_error": "As it's run here, against 16 measured levels of s and p elements on a site (12 in Si or Ge), this method was 0.09 eV off on average, or 7% of the gap (34% at worst), where guessing mid-gap is 31% off. That passed our mark. It gave no value for 2 more. For impurities of all sorts it missed our pass mark in Ge, since it lacked over a fifth of the levels and it often mistook the change from one guest to another: 29 levels were 24% of the gap off on average, and mostly too high. The tests of the method as it's run here weren't blind: the calculation, and our rules for which values count, were refined after results on those cases had been seen, though nothing was fitted to them. Formation energies were checked only for 8 interstitial 3d metals in Si, and were 0.43 eV (16%) from measured ones on average, and mostly too low.", "formation_energies": "They are VASP's, all lowered by 0.04 eV, which is our DFT code's difference from it on single points at a charge of 0, each with its own elements. That is because VASP's PAW files here are lighter."}, "values": {"host_band_gap_in_HSE06_eV": 1.06, "stable_charges": [0], "further_charges_may_be_stable": true, "transition_levels": [], "formation_energy_with_fermi_level_at_valence_band_top_eV": {"0": 0.06}, "formation_energy_with_fermi_level_in_mid_gap_eV": 0.06, "growth_for_these_energies": {"favours_the_defect": "most", "chemical_potentials_from_elements_at_0_K_eV": {"Sc": -4.64, "As": 0.0}, "in_equilibrium_with": ["solid Sc₂Se₃ from the Materials Project"]}}, "bader_charges": {"method": "Bader's partition of r²SCAN+rVV10's density in our DFT code, on VASP's structures and spins, in units of e. They are usually much smaller than formal charges.", "by_the_cell's_charge": {"0": {"guest": 1.76, "atom_that_it_replaces": 0.66, "nearest_neighbours": [{"element": "Se", "count": 6, "mean_charge": -0.59, "in_the_perfect_crystal": -0.4}]}, "−2": {"guest": 1.73, "atom_that_it_replaces": 0.66, "nearest_neighbours": [{"element": "Se", "count": 6, "mean_charge": -0.64, "in_the_perfect_crystal": -0.4}]}}}, "second_code": {"method": "Our DFT code repeated the stable states in r²SCAN+rVV10 as single points on VASP's structures and spins, with its own PAW files and its own energies of the elements. It then searched each for a lower electronic state, with the spin free and the atoms held. The structures, the band edges, any change in a larger supercell and any hydrogen-like estimate are taken from the first calculation, so those aren't checked.", "formation_energy_from_the_elements_in_mid_gap": {"VASP_eV": -4.55, "dft_eV": -4.59, "difference_as_percent": -0.8}, "search_by_charge": {"0": "It found no state more than 0.05 eV lower.", "−2": "It found no state more than 0.05 eV lower."}}}, "HSE06": {"method": {"name": "HSE06 supercell at one k-point, with the atoms relaxed from where r²SCAN+rVV10 left them after a search in PBEsol, and corrected for its size, with r²SCAN+rVV10's changes of energy in a larger supercell of 100 atoms at four k-points", "program": "Our DFT code, after the semilocal runs in VASP 6.6.1, with our own scripts for the search, the relaxations and the size correction", "known_error": "As it's run here, against 18 measured levels of s and p elements on a site (13 in Si or Ge), this method was 0.08 eV off on average, or 9% of the gap (36% at worst), and mostly too high, where guessing mid-gap is 32% off. That passed our mark. For impurities of all sorts it missed our pass mark in Ge, since it lacked over a fifth of the levels and it often mistook the change from one guest to another: 30 levels were 24% of the gap off on average, and mostly too high. The tests of the method as it's run here weren't blind: the calculation, and our rules for which values count, were refined after results on those cases had been seen, though nothing was fitted to them."}, "values": {"host_band_gap_eV": 1.02, "stable_charges": null, "transition_levels": [{"charges": "0/-2", "above_valence_band_eV": null, "below_conduction_band_eV": null}]}}, "DD-RSH-CAM": {"method": {"name": "DD-RSH-CAM supercell at one k-point, with the atoms relaxed from where r²SCAN+rVV10 left them after a search in PBEsol, and corrected for its size, with r²SCAN+rVV10's changes of energy in a larger supercell of 100 atoms at four k-points", "program": "Our DFT code, after the semilocal runs in VASP 6.6.1, with our own scripts for the search, the relaxations and the size correction", "known_error": "As it's run here, against 16 measured levels of s and p elements on a site (13 in Si or Ge), this method was 0.10 eV off on average, or 10% of the gap (42% at worst), and mostly too high, where guessing mid-gap is 31% off. That passed our mark. It gave no value for 2 more. For impurities of all sorts it missed our pass mark in Ge, since it lacked over a fifth of the levels and it often mistook the change from one guest to another: 30 levels were 23% of the gap off on average, and mostly too high. The tests of the method as it's run here weren't blind: the calculation, and our rules for which values count, were refined after results on those cases had been seen, though nothing was fitted to them."}, "values": {"host_band_gap_eV": 0.94, "stable_charges": null, "transition_levels": [{"charges": "0/-2", "above_valence_band_eV": null, "below_conduction_band_eV": null}]}}}, "formation_energy_from_the_elements_in_mid_gap": {"about": "The guest comes from its element at 0 K, and any atom that it replaces returns to its own, so no compound limits their chemical potentials. The Fermi level is in the middle of HSE06's gap, and each method has its own lowest charge there. The elements have r²SCAN's structures and magnetic orders in each method, but for weak moments and moves worth under 0.05 eV, and any change that r²SCAN found in a larger supercell is added in each. Unless it's noted otherwise, the r²SCAN and rev-vdW-DF2 values are VASP's, shifted by our DFT code's difference from it on single points in r²SCAN. The HSE06 value comes from the same code and supercells as its levels, with no dispersion forces. The rev-vdW-DF2 value comes from single points in VASP on r²SCAN's structures and spins, at each charge within 0.5 eV of the lowest in r²SCAN. HSE06's and rev-vdW-DF2's formation energies haven't been checked against measurements.", "r²SCAN+rVV10": {"program": "VASP, shifted towards our DFT code", "charge": 0, "energy_eV": -4.59}, "HSE06": {"no_value": "It isn't settled in this method."}, "rev-vdW-DF2": {"program": "VASP, shifted towards our DFT code", "charge": 0, "energy_eV": -3.93}, "agreement": {"on_the_sign": "they agree", "spread_eV": 0.66, "spread_as_percent_of_the_mean_size": 15}}, "explaining_quantities": {"about": "These are for the first supercell, and the charges that came out stable, except those whose energy is only an estimate. Each functional relaxes from the last one's structure, and stops once it's predicted to gain under 8 meV more (16 in r²SCAN, after its first step), so distances may be a few hundredths of an Å off its own minimum, or still the last one's. One k-point can split bonds that should be equal, by as much as 6% for a soft centre in a narrow gap, and so a splitting of that size doesn't show a real distortion. A guest's move off its site may be false too. Orbitals are Kohn–Sham ones at the supercell's one k-point, which misses the band edges, and count from that functional's own valence-band top with no correction for the cell's charge, so they aren't transition levels. The nearest atoms needn't all be bonded.", "host_band_edges_on_r²SCAN+rVV10's_structure_with_the_mean_potentials_aligned": {"r²SCAN+rVV10": {"valence_band_top_eV": 0.0, "conduction_band_bottom_eV": 0.74}, "HSE06": {"valence_band_top_eV": -0.15, "conduction_band_bottom_eV": 0.91}}, "host_static_permittivity_in_r²SCAN_principal_values": [13.2, 77.5, 100.7], "r²SCAN+rVV10": {"moments_and_shares": "within VASP's atomic spheres", "nearest_atoms_of_the_replaced_atom_Å": {"Se": [2.53, 2.61, 2.61, 2.76, 2.76, 2.83]}, "by_charge": {"0": {"nearest_atoms_Å": {"Se": [2.68, 2.69, 2.69, 2.71, 2.73, 2.73]}, "guest_off_its_site_Å": 0.13, "largest_move_of_a_host_atom_Å": 0.1, "the_cell's_moment_μB": 0, "highest_filled_orbital": {"eV": -0.16, "percent_on_the_guest": 1}, "lowest_empty_orbital": {"eV": 0.99, "percent_on_the_guest": 1}}, "-2": {"is_settled": false, "nearest_atoms_Å": {"Se": [2.63, 2.66, 2.68, 2.71, 2.73, 2.74]}, "guest_off_its_site_Å": 0.14, "largest_move_of_a_host_atom_Å": 0.75, "the_cell's_moment_μB": 0, "highest_filled_orbital": {"eV": 0.17, "percent_on_the_guest": 2}, "lowest_empty_orbital": {"eV": 0.98, "percent_on_the_guest": 1}}}}, "HSE06": {"moments_and_shares": "Hirshfeld's and Voronoi's, in our DFT code", "nearest_atoms_of_the_replaced_atom_Å": {"Se": [2.51, 2.6, 2.6, 2.76, 2.76, 2.83]}, "by_charge": {"0": {"is_settled": false, "nearest_atoms_Å": {"Se": [2.65, 2.7, 2.7, 2.7, 2.7, 2.7]}, "guest_off_its_site_Å": 0.14, "largest_move_of_a_host_atom_Å": 0.12, "the_cell's_moment_μB": 0, "highest_filled_orbital": {"eV": -0.18, "percent_on_the_guest": 1}, "lowest_empty_orbital": {"eV": 1.35, "percent_on_the_guest": 1}}, "-2": {"is_settled": false, "nearest_atoms_Å": {"Se": [2.63, 2.66, 2.66, 2.7, 2.72, 2.74]}, "guest_off_its_site_Å": 0.17, "largest_move_of_a_host_atom_Å": 0.79, "the_cell's_moment_μB": 0, "highest_filled_orbital": {"eV": 0.07, "percent_on_the_guest": 2}, "lowest_empty_orbital": {"eV": 1.34, "percent_on_the_guest": 1}}}}, "DD-RSH-CAM": {"moments_and_shares": "Hirshfeld's and Voronoi's, in our DFT code", "nearest_atoms_of_the_replaced_atom_Å": {"Se": [2.52, 2.6, 2.6, 2.76, 2.76, 2.82]}, "by_charge": {"0": {"is_settled": false, "nearest_atoms_Å": {"Se": [2.65, 2.7, 2.7, 2.7, 2.71, 2.71]}, "guest_off_its_site_Å": 0.13, "largest_move_of_a_host_atom_Å": 0.12, "the_cell's_moment_μB": 0, "highest_filled_orbital": {"eV": -0.17, "percent_on_the_guest": 1}, "lowest_empty_orbital": {"eV": 1.26, "percent_on_the_guest": 1}}, "-2": {"is_settled": false, "nearest_atoms_Å": {"Se": [2.63, 2.67, 2.67, 2.7, 2.72, 2.73]}, "guest_off_its_site_Å": 0.16, "largest_move_of_a_host_atom_Å": 0.77, "the_cell's_moment_μB": 0, "highest_filled_orbital": {"eV": 0.1, "percent_on_the_guest": 2}, "lowest_empty_orbital": {"eV": 1.26, "percent_on_the_guest": 1}}}}}, "structure": {"host": {"relaxed_in": "r²SCAN+rVV10", "relaxed_by": "our DFT code", "cell": {"a": 13.681, "b": 3.733, "c": 9.505, "beta": 94.74}, "sites": [["As", "4i", 0.1153, 0, 0.4327], ["As", "4i", 0.2954, 0, 0.8623], ["Se", "4i", 0.131, 0, 0.966], ["Se", "4i", 0.2728, 0, 0.3345], ["Se", "4i", 0.4666, 0, 0.7111]], "starting_structure": "a measured one from the Crystallography Open Database"}, "defect_in_r²SCAN+rVV10": {"supercell_vectors_Å": [[-0.808, 0.0, 9.471], [6.841, -9.333, 0.016], [6.841, 9.333, 0.016]], "the_16_nearest_atoms_from_the_guest_by_charge_Å": {"0": [["Se", -2.41, 0.0, 1.18], ["Se", 0.85, -1.89, 1.71], ["Se", 0.85, 1.89, 1.71], ["Se", 2.32, 0.0, -1.39], ["Se", -0.88, -1.88, -1.77], ["Se", -0.88, 1.88, -1.77], ["As", -1.49, -1.84, 2.68], ["As", -1.49, 1.85, 2.68], ["As", 1.34, -1.91, -2.73], ["As", 1.34, 1.91, -2.73], ["As", -0.04, 3.77, 0.13], ["As", -0.04, -3.77, 0.13], ["Se", -2.38, -3.71, 1.08], ["Se", -2.38, 3.71, 1.09], ["As", -2.23, 0.0, -4.0], ["Se", 2.38, -3.73, -1.35]], "-2, not settled": [["Se", -1.04, 1.84, -1.56], ["Se", -2.33, -0.01, 1.28], ["Se", 0.91, 1.89, 1.67], ["Se", 0.92, -1.91, 1.7], ["Se", -0.83, -1.89, -1.79], ["Se", 2.35, 0.0, -1.41], ["As", -1.42, -1.89, 2.65], ["As", -0.08, 3.59, -0.04], ["As", -1.38, 1.85, 2.78], ["As", 1.4, -1.93, -2.72], ["As", -0.03, -3.83, 0.2], ["As", 1.56, 1.89, -2.98], ["As", -1.97, 0.03, -3.89], ["Se", -2.33, -3.63, 1.11], ["Se", -2.33, 3.68, 1.21], ["Se", 2.39, 3.7, -1.39]]}}}, "notes": {"on all the methods": ["Charges from +2 to −2 were calculated, in a supercell of 50 atoms whose images lie 9.5 Å apart. There, at one mean-value k-point, away from Γ, VASP relaxed 79 defect structures with PBEsol, and then, with r²SCAN+rVV10, the best at each charge that the defect held. A relaxation stops, often at its first step in the second functional, once it is predicted to gain under 4 meV more in the first or 8 meV in the second (16 after its first step), and that gain is counted. One that runs out of steps may have up to 50 meV left. The size correction (after Kumagai and Oba) uses a static permittivity of 13 to 101 by axis. Of the structures in PBEsol, 28 began from random distortions on the reported site, at charges of +2, 0 and −2, and 18 of these came to no usable end. Where PBEsol left other forms near the best there, the lowest few were relaxed in r²SCAN+rVV10 too. That stage, with its finds carried to nearby charges, lowered the first supercell's own state by 0.66 eV at −2. Each of two sites of As had its own search through the charges. The numbers here are for the site As2, on which the defect costs least in r²SCAN+rVV10, to within 0.1 eV, in mid-gap.", "The levels on the other site are only for information, and are from r²SCAN+rVV10's energies in the first supercell, counted from HSE06's valence-band top. On As1 it costs 0.67 eV more in mid-gap, and has no level in the gap.", "An electron that might trap itself beside it wasn't sought.", "Only the nearest neighbours are listed, so longer bonds may be left out.", "An element's sites are numbered in the order in which the structure lists them.", "Every value leaves out spin–orbit coupling, which in r²SCAN+rVV10 hardly changes the host's gap.", "The host was relaxed with its symmetry kept. On a coarser k-mesh that both codes took, VASP's gap with the supercell's PAW files differs from our DFT code's in HSE06 by −0.013 eV (−1.2%), and in DD-RSH-CAM by +0.009 eV (+0.9%).", "DD-RSH-CAM's share of exact exchange comes from the electronic permittivity in r²SCAN, and wasn't made self-consistent. Fitted to the screening in the random-phase approximation on r²SCAN's bands, its inverse range is 1.22 Å⁻¹.", "The search can still miss a lower structure. In 91 settled defects of a random sample, twelve further random starting structures at each charge that they held lowered the least energy at some Fermi level by over 0.1 eV in 11, in r²SCAN's first supercell. The median of those falls was 0.4 eV (17% of the gap), and the largest 1.9 eV. Counting unstable charges too, 27 of 424 states fell by over 0.1 eV. This record's values include no such further random structures.", "To scale any error here, 0.1 eV is 9.4% of this crystal's gap in HSE06. The tests and other runs of ours that the methods' notes cite mostly used earlier builds of the programs."], "on r²SCAN+rVV10": ["Aligned by the mean electrostatic potential, HSE06's valence-band top lies 0.15 eV below r²SCAN+rVV10's, and its conduction-band bottom 0.17 eV above r²SCAN+rVV10's, whose gap is 0.74 eV with the supercell's settings. Unless it is said below, a deep level stays put while those edges move, so its depth changes by that edge's shift.", "With r²SCAN+rVV10, VASP also relaxed the states that are stable or nearly so in a larger supercell, of 100 atoms whose images lie 13.7 Å apart, and corrected them likewise. That changed their energies by +0.15 eV at 0 and +0.19 eV at −2. In that cell they and the perfect crystal were last relaxed with four k-points in place of one, which by itself changed their energies by up to 0.05 eV. The results include those changes, while the structures are the first cell's. Any other charge takes the change of the nearest one that was repeated. Counting from the valence-band top, the first cell alone gave (0/−2) unsettled at 0.89 eV. A still larger cell might move the formation energy by up to as much again, either way.", "No positive state was found to be stable in the gap (though the crossing (+2/0) lies only 0.23 eV inside the valence band).", "At a charge of 0, it has 6 Se at 2.68 to 2.73 Å, where As had 6 Se at 2.53 to 2.85 Å. At a charge of −2, it has 6 Se at 2.63 to 2.74 Å, where As had 6 Se at 2.53 to 2.85 Å, and one As atom has moved 0.8 Å towards the defect's site.", "At a charge of +2 it or the atoms near it can rearrange, but the best such structure that was found misses being stable by 0.47 eV where it comes nearest: it has 6 Se at 2.62 to 2.73 Å, where As had 6 Se at 2.53 to 2.85 Å, and lies 0.5 Å off the site, and two Se have formed a bond of 2.44 Å.", "Where Sc has a partly filled d or f shell, its levels are less sure, since r²SCAN misplaces such a shell.", "These further numbers aren't settled. With a calculated band mass of 0.57 free-electron masses, a hydrogen-like model would bind the hole at a charge of −1 by roughly 0.014 eV.", "At a charge of −2, but for the move of the conduction-band bottom to HSE06's, electrons are bound hardly more deeply than in the perfect crystal, if at all, and may lie on the host. So that charge isn't counted. Whether a charge more negative than 0 is stable isn't known, since that turns on an energy that this method can't give.", "These numbers aren't settled, and are only for information. With the Fermi level at the valence-band top, the formation energy came out at 1.88 eV at a charge of −2. Counted from the valence-band top, the runs put the level (0/−2) at 0.91 eV.", "The chemical potentials rest on energies at 0 K in r²SCAN+rVV10, by our DFT code, of the elements, the host and any competing phases, each relaxed within its symmetry and searched for lower magnetic states in small cells. Those phases were picked from lists of known and predicted crystals by earlier calculations and learned potentials' estimates, so one may have been missed. Unmeasured cells that seem to be only the host with a little of the guest weren't counted.", "The formation energy depends only on the difference between the two chemical potentials, and other pairs may give the same."], "on HSE06": ["Our DFT code then relaxed the perfect cell and three of the defect's structures in HSE06, on the same lattice but without dispersion forces. The perfect cell's atoms moved by up to 0.03 Å, which gained 0.09 eV, and the defect's structures were given the same moves beforehand. The valence-band top and the gap of 1.02 eV are HSE06's by our DFT code for the crystal's own cell, whose atoms were relaxed likewise, but on a k-mesh and with its symmetry kept. That narrowed the gap by 0.04 eV.", "The study in r²SCAN has these doubts. At a charge of −2, but for the move of the conduction-band bottom to HSE06's, electrons are bound hardly more deeply than in the perfect crystal, if at all, and may lie on the host. So that charge isn't counted. Whether a charge more negative than 0 is stable isn't known, since that turns on an energy that this method can't give. The hybrid started only from its structures, so a level beside a charge of −2 isn't settled here either.", "At each structure's end our DFT code searched for a lower electronic state, with the net spin free. The atoms were held in that search, so it can miss a state that is lower only once they have moved. For the states that count it found none more than 0.03 eV lower.", "With r²SCAN+rVV10, VASP also relaxed the states that are stable or nearly so in a larger supercell, of 100 atoms whose images lie 13.7 Å apart, and corrected them likewise. That changed their energies by +0.15 eV at 0 and +0.19 eV at −2. In that cell they and the perfect crystal were last relaxed with four k-points in place of one, which by itself changed their energies by up to 0.05 eV. HSE06 wasn't run in that cell, and its energies at those charges are given the same changes. Any other charge takes the change of the nearest one that was repeated.", "As the Fermi level rises through the gap, the defect's charge seems to go from 0 to −2. (0/−2) isn't settled: at a charge of −1, its hole might trap itself in so polar a crystal, and no distortion that would trap it was calculated. Whatever that state's energy, the charges 0 and −2 cross 0.92 eV above the valence-band top and 0.10 eV below the conduction-band bottom. The charge of 0 may not be stable at all, since the state at a charge of −1 may lie lower. No positive state was found to be stable in the gap (though the crossing (+2/0) lies only 0.13 eV inside the valence band).", "Counting from the valence-band top, the study from r²SCAN+rVV10's energies, in HSE06's gap of 1.06 eV on r²SCAN's structure, has (0/−2) unsettled at 0.91 eV. Not all of that study's levels are settled.", "At a charge of 0, it has 6 Se at 2.65 to 2.70 Å, where As had 6 Se at 2.51 to 2.85 Å. At a charge of −2, it has 6 Se at 2.63 to 2.74 Å, where As had 6 Se at 2.51 to 2.85 Å, and one As atom has moved 0.8 Å towards the defect's site.", "At a charge of +2 it can rearrange, but the best such structure that was found misses being stable by 0.25 eV where it comes nearest: it has 6 Se at 2.63 to 2.74 Å, where As had 6 Se at 2.51 to 2.85 Å, and lies 0.5 Å off the site, and two Se have formed a bond of 2.39 Å.", "The defect's own relaxation in HSE06 gained 0.04 eV at +2, 0.02 eV at 0 and 0.06 eV at −2.", "Where Sc has a partly filled d or f shell, its levels are less sure, since its starting structures and spins come from semilocal functionals, and a hybrid too can misplace such a shell."], "on DD-RSH-CAM": ["Our DFT code then relaxed the perfect cell and three of the defect's structures in DD-RSH-CAM, on the same lattice but without dispersion forces. The perfect cell's atoms moved by up to 0.02 Å, which gained 0.05 eV, and the defect's structures were given the same moves beforehand. The valence-band top and the gap of 0.94 eV are DD-RSH-CAM's by our DFT code for the crystal's own cell, whose atoms were relaxed likewise, but on a k-mesh and with its symmetry kept. That narrowed the gap by 0.02 eV. DD-RSH-CAM's share of exact exchange falls from 100% at short range to 6% at long range, which is the inverse of the crystal's electronic permittivity, and is half way between at 0.4 Å.", "The study in r²SCAN has these doubts. At a charge of −2, but for the move of the conduction-band bottom to HSE06's, electrons are bound hardly more deeply than in the perfect crystal, if at all, and may lie on the host. So that charge isn't counted. Whether a charge more negative than 0 is stable isn't known, since that turns on an energy that this method can't give. The hybrid started only from its structures, so a level beside a charge of −2 isn't settled here either.", "At each structure's end our DFT code searched for a lower electronic state, with the net spin free. The atoms were held in that search, so it can miss a state that is lower only once they have moved. For the states that count it found none more than 0.03 eV lower.", "With r²SCAN+rVV10, VASP also relaxed the states that are stable or nearly so in a larger supercell, of 100 atoms whose images lie 13.7 Å apart, and corrected them likewise. That changed their energies by +0.15 eV at 0 and +0.19 eV at −2. In that cell they and the perfect crystal were last relaxed with four k-points in place of one, which by itself changed their energies by up to 0.05 eV. DD-RSH-CAM wasn't run in that cell, and its energies at those charges are given the same changes. Any other charge takes the change of the nearest one that was repeated.", "As the Fermi level rises through the gap, the defect's charge seems to go from 0 to −2. (0/−2) isn't settled: at a charge of −1, its hole might trap itself in so polar a crystal, and no distortion that would trap it was calculated. Whatever that state's energy, the charges 0 and −2 cross 0.89 eV above the valence-band top and 0.04 eV below the conduction-band bottom. The charge of 0 may not be stable at all, since the state at a charge of −1 may lie lower. No positive state was found to be stable in the gap (though the crossing (+2/0) lies only 0.20 eV inside the valence band).", "Counting from the valence-band top, the study from r²SCAN+rVV10's energies, in HSE06's gap of 1.1 eV, has (0/−2) unsettled at 0.91 eV. Not all of that study's levels are settled.", "At a charge of 0, it has 6 Se at 2.65 to 2.71 Å, where As had 6 Se at 2.52 to 2.84 Å. At a charge of −2, it has 6 Se at 2.63 to 2.73 Å, where As had 6 Se at 2.52 to 2.84 Å, and one As atom has moved 0.8 Å towards the defect's site.", "At a charge of +2 it can rearrange, but the best such structure that was found misses being stable by 0.41 eV where it comes nearest: it has 6 Se at 2.64 to 2.73 Å, where As had 6 Se at 2.52 to 2.84 Å, and lies 0.5 Å off the site, and two Se have formed a bond of 2.40 Å.", "The defect's own relaxation in DD-RSH-CAM gained 0.02 eV at +2, 0.02 eV at 0 and 0.03 eV at −2.", "Where Sc has a partly filled d or f shell, its levels are less sure, since its starting structures and spins come from semilocal functionals, and a hybrid too can misplace such a shell."]}, "run_times": ["HSE06 single point, with a search for lower states, in our DFT code (50 atoms): 231 s on 8 vCPUs (AMD EPYC).", "HSE06 relaxation, with a search for lower states, in our DFT code, 4 runs (50 atoms): 121 to 545 s each on 8 vCPUs (AMD EPYC, Intel Xeon).", "HSE06 band edges of the host in our DFT code (10 atoms): 22 s on 16 vCPUs (AMD EPYC).", "HSE06 relaxation of the host's own cell in our DFT code (10 atoms): 69 s on 8 vCPUs (AMD EPYC).", "HSE06 band edges of the host in our DFT code (10 atoms): 39 s on 8 vCPUs (AMD EPYC).", "DD-RSH-CAM single point, with a search for lower states, in our DFT code (50 atoms): 186 s on 8 vCPUs (AMD EPYC).", "DD-RSH-CAM relaxation, with a search for lower states, in our DFT code, 4 runs (50 atoms): 165 to 913 s each on 8 vCPUs (AMD EPYC, Intel Xeon).", "DD-RSH-CAM band edges of the host in our DFT code (10 atoms): 30 s on 16 vCPUs (AMD EPYC).", "DD-RSH-CAM relaxation of the host's own cell in our DFT code (10 atoms): 66 s on 8 vCPUs (AMD EPYC).", "DD-RSH-CAM band edges of the host in our DFT code (10 atoms): 181 s on 8 vCPUs (Intel Xeon).", "HSE06 single point of a reference in our DFT code, 2 runs (2 atoms): 18 to 28 s each on 8 vCPUs (AMD EPYC).", "r²SCAN+rVV10 single point, with a search for lower states, in our DFT code, 3 runs (50 atoms): 43 to 44 s each on 8 vCPUs (AMD EPYC).", "r²SCAN+rVV10 single point of a reference in our DFT code, 2 runs (2 atoms): 7 to 8 s each on 8 vCPUs (AMD EPYC, Intel Xeon)."]}